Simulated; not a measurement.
{"formula": "SrRh2B2", "space_group": "Fddd", "property": "Seebeck coefficient against doping and temperature", "of": {"carriers": "holes"}, "method": {"name": "Boltzmann equation at a constant relaxation time, on r²SCAN's bands with spin–orbit coupling", "program": "The DFT code and BoltzTraP2 26.3.1", "known_error": "In our tests on six undoped semimetals at 300 K, it had the wrong sign in four, and missed the measured coefficients by 9 to 177 μV/K. In later tests with the DFT code on ScAs and WSi₂, whose bands overlap by over 1 eV, it had the right signs, and missed their small coefficients by up to 7 μV/K. Our only test on a doped crystal whose bands overlap by over 0.1 eV in r²SCAN was Cu₃SbSe₄, which is really a semiconductor, and there it missed measured coefficients by up to 340 μV/K."}, "notes": ["BoltzTraP2 interpolated the bands from 838 k-points that symmetry leaves distinct, and misses further points near the edges by about 7 meV.", "Each mass is that of one parabolic band with as many holes and the same conductivity or Seebeck coefficient. Those are of the holes alone, and count the undoped crystal's own among them.", "The values without an axis are for grains of all orientations side by side.", "While one sign of carrier conducts, the coefficient depends on how the relaxation time changes with energy, and not on its length. The second set of values has scattering in proportion to the density of states, which in doped crystals missed measurements by more, nearly always falling short, and sometimes had the wrong sign. Among undoped semimetals it had the measured sign in CoSi, NbP, NbAs, TaAs and ScAs, but on r²SCAN's bands not in Fe₂VAl.", "Doping only moves the Fermi level in the static crystal's bands, which is crude at 10²¹ per cm³. Phonon drag and polarons are left out, and whether the crystal can be so doped or so heated isn't calculated."], "caution": "Some of these results are doubtful; see the notes after them.", "values": {"net_doping_per_cm3": [1e+18, 1e+19, 1e+20, 1e+21], "seebeck_coefficient_microvolt_per_K": {"300 K": [13, 13, 13, 17], "600 K": [21, 21, 22, 28], "900 K": [21, 21, 22, 32]}, "seebeck_coefficient_with_scattering_by_density_of_states_microvolt_per_K": {"300 K": [3, 3, 2, 0], "600 K": [8, 8, 7, 10], "900 K": [14, 14, 15, 19]}, "seebeck_coefficient_by_axis_microvolt_per_K": {"a": {"300 K": [-6, -6, -7, -14], "600 K": [-18, -18, -18, -24], "900 K": [-33, -33, -33, -33]}, "b": {"300 K": [21, 21, 22, 24], "600 K": [39, 39, 40, 41], "900 K": [49, 49, 49, 50]}, "c": {"300 K": [45, 45, 47, 50], "600 K": [73, 73, 75, 79], "900 K": [77, 77, 79, 87]}}, "conductivity_over_relaxation_time_1e18_per_ohm_m_s": {"300 K": [100, 100, 110, 120], "600 K": [110, 110, 110, 120], "900 K": [110, 120, 120, 130]}, "conductivity_over_relaxation_time_by_axis_1e18_per_ohm_m_s": {"a": {"300 K": [140, 140, 140, 130], "600 K": [140, 140, 140, 130], "900 K": [140, 140, 140, 130]}, "b": {"300 K": [120, 120, 120, 150], "600 K": [120, 120, 120, 150], "900 K": [130, 130, 130, 150]}, "c": {"300 K": [52, 52, 55, 90], "600 K": [61, 61, 64, 95], "900 K": [74, 75, 77, 100]}}, "undoped_seebeck_coefficient_microvolt_per_K": {"300 K": 13, "600 K": 21, "900 K": 21}, "undoped_seebeck_coefficient_with_scattering_by_density_of_states_microvolt_per_K": {"300 K": 3, "600 K": 8, "900 K": 14}, "undoped_seebeck_coefficient_by_axis_microvolt_per_K": {"a": {"300 K": -6, "600 K": -18, "900 K": -33}, "b": {"300 K": 21, "600 K": 39, "900 K": 49}, "c": {"300 K": 45, "600 K": 73, "900 K": 77}}, "undoped_conductivity_over_relaxation_time_1e18_per_ohm_m_s": {"300 K": 100, "600 K": 110, "900 K": 110}, "undoped_conductivity_over_relaxation_time_by_axis_1e18_per_ohm_m_s": {"a": {"300 K": 140, "600 K": 140, "900 K": 140}, "b": {"300 K": 120, "600 K": 120, "900 K": 130}, "c": {"300 K": 52, "600 K": 61, "900 K": 74}}, "undoped_carriers_of_each_sign_per_cm3": {"300 K": 7.6e+20, "600 K": 8.5e+20, "900 K": 1e+21}, "fermi_level_below_the_valence_band_top_eV": {"300 K": [0.19, 0.19, 0.2, 0.27], "600 K": [0.19, 0.19, 0.2, 0.27], "900 K": [0.18, 0.19, 0.19, 0.26]}, "conductivity_mass_in_electron_masses": {"300 K": [0.37, 0.37, 0.37, 0.43], "600 K": [0.4, 0.4, 0.4, 0.45], "900 K": [0.44, 0.44, 0.45, 0.49]}, "seebeck_mass_in_electron_masses": {"300 K": [1.4, 1.4, 1.4, 1.6], "600 K": [1.5, 1.5, 1.5, 1.5], "900 K": [1.5, 1.5, 1.5, 1.5]}, "highest_power_factor_over_relaxation_time_1e10_W_per_m_K2_s": {"300 K": 3.4, "600 K": 9.9, "900 K": 13}, "doping_at_that_power_factor_per_cm3": {"300 K": 1e+21, "600 K": 1e+21, "900 K": 1e+21}, "seebeck_coefficient_at_that_power_factor_microvolt_per_K": {"300 K": 17, "600 K": 28, "900 K": 32}, "overlap_of_these_bands_eV": 0.45}, "structure": {"origin_choice": 2, "cell": {"a": 6.033, "b": 9.398, "c": 10.639}, "sites": [["Sr", "8a", 0.125, 0.125, 0.125], ["Rh", "16g", 0.125, 0.125, 0.4943], ["B", "16f", 0.125, 0.4533, 0.125]], "relaxed_in": "r²SCAN", "starting_structure": "a measured one from the Crystallography Open Database"}, "ground_state": {"method": "r²SCAN", "program": "dft", "energy_above_hull_meV_per_atom": 0, "magnetic_order": "none"}, "notes_on_the_results": {"notes": ["The undoped crystal's own electrons and holes change the coefficient by 10 μV/K or more up to 10²¹ per cm³ at 300 K, up to 10²¹ at 600 K and up to 10²¹ at 900 K, and the second set's often at heavier doping and lower temperature too. Those values hang on the overlap, and on giving electrons and holes the same relaxation time. r²SCAN can close a real gap. HSE06 gives these bands no gap.", "The bands have an overlap of 0.45 eV, against an overlap of 0.47 eV without spin–orbit coupling. A narrow gap or an overlap can change much with the method, and these results with it.", "Within 0.3 eV of their top, the valence bands have maxima at a point near k = (0.15, 0.49, 0.2) (8 valleys). Here k is in the reciprocal axes of the conventional cell. Valleys with a barrier of under 15 meV between them count as one.", "If the real crystal has a gap, even HSE06 may leave it too narrow or closed, since the structure was relaxed without one, which can move the bonds that set it.", "The undoped values hang on the overlap, and the coefficient above all on the assumption that electrons and holes have the same relaxation time.", "The highest power factor is sought among the dopings of 10¹⁷ to 10²¹ per cm³ that give the coefficient the carriers' own sign, and leave the Fermi level within 0.5 eV of the overlap. At 300, 600 and 900 K it is still rising at one of those limits. At 300, 600 and 900 K its coefficient is under 100 μV/K in size, so the carriers' own conduction of heat would leave a poor thermoelectric.", "The remaining notes are on the crystal's structure and ground state.", "Learned potentials relaxed some other structures of this formula and put them higher, and DFT didn't calculate them, so one may still be lower."]}, "run_times": {"this_property": ["r²SCAN+SOC single point with band energies, 4 runs (10 atoms, 360 k-points): from 18 s (bands at 57 k-points) to 52 s (bands at 292 k-points) on 16 vCPUs (AMD EPYC), summing to 2.6 min.", "BoltzTraP2, band interpolation and Boltzmann transport (10 atoms, 9 bands, 838 irreducible k-points): 28 s on 4 vCPUs (AMD EPYC).", "BoltzTraP2, band interpolation and search for valleys (10 atoms, 9 bands, 838 irreducible k-points): 25 s on 4 vCPUs (AMD EPYC).", "Together these used 46 vCPU-minutes."]}}